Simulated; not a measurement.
{"formula": "GeAs2Te4", "space_group": "Pnma", "property": "band gap under pressure", "method": {"name": "r²SCAN+rVV10, from cells of slightly less and more volume with the shape and atoms relaxed, at 0 K", "program": "dft", "known_error": "In our tests of r²SCAN on nine mostly stiff crystals without moments, the gap's dE/d ln V was on average 1.0 eV from the measured one and its dE/dP 7 meV per GPa, though a soft crystal's error per GPa can be many times that."}, "notes": ["Its molecules, chains or layers are only weakly bound to one another, so the modulus, and any slope per GPa, is rough.", "The slopes leave out spin–orbit coupling, which can change them.", "The remaining notes are on the crystal's structure and ground state.", "Without spin–orbit coupling, a narrow gap in r²SCAN+rVV10 of a compound of Sb, Te, Hg or Tl can be too wide as well as too narrow."], "caution": "Some of these results are doubtful; see the notes after them.", "values": {"gap_slope_with_pressure_meV_per_GPa": null, "gap_slope_with_log_volume_eV": null, "least_direct_gap_slope_with_log_volume_eV": null, "hydrostatic_bulk_modulus_GPa": 24.6}, "structure": {"cell": {"a": 14.065, "b": 4.063, "c": 14.317}, "sites": [["Ge", "4c", 0.0985, 0.25, 0.0616], ["As", "4c", 0.3024, 0.25, 0.3261], ["As", "4c", 0.4027, 0.25, 0.9403], ["Te", "4c", 0.0323, 0.25, 0.8829], ["Te", "4c", 0.2404, 0.25, 0.4999], ["Te", "4c", 0.3071, 0.25, 0.7566], ["Te", "4c", 0.4742, 0.25, 0.1225]], "relaxed_in": "r²SCAN+rVV10", "starting_structure": "a calculated one from the Alexandria database"}, "ground_state": {"method": "r²SCAN+rVV10", "program": "dft", "energy_above_hull_meV_per_atom": 29, "band_gap_eV": 0.66, "band_gap_with_spin_orbit_eV": 0.59, "magnetic_order": "none"}, "notes_on_the_results": {"notes": ["With 2% less and more volume (steps of 0.02 in ln V), and the shape and atoms relaxed, the pressure changes by +0.54 and −0.45 GPa, which is a bulk modulus of 24.6 GPa. Each 1% of volume changes a by 0.33%, b by 0.15% and c by 0.53%.", "The r²SCAN+rVV10 gap changes by −27 meV when squeezed and by −10 meV when stretched. Those make no single slope. The squeezed side alone gives a dE/d ln V of 1.36 eV and the stretched side −0.49, and neither counts as a result.", "The least direct gap changes by −33 meV when squeezed and by +10 meV when stretched. Those make no single slope. The squeezed side alone gives a dE/d ln V of 1.63 eV and the stretched side 0.49, and neither counts as a result.", "The remaining notes are on the crystal's structure and ground state.", "Another structure of this formula, one from the Materials Project in space group R-3m, whose strongest bonds, judged by their lengths, form layers, lies 6 meV per atom below the crystal."]}, "run_times": {"this_property": ["r²SCAN+rVV10 relaxation in a fixed cell, 8 runs (28 atoms, 48 k-points): from 22 s (3 steps) to 2.0 min (6 steps) on 16 vCPUs, summing to 8.2 min.", "r²SCAN+rVV10 single point with band energies, 3 runs (28 atoms, 32 k-points, bands at 25 k-points): 20 to 48 s each on 16 vCPUs, summing to 94 s.", "Together these used 2.6 vCPU-hours."]}}